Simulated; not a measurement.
{"material": "amorphous Zr₀.₇Y₀.₃O₁.₈₅ on Ge", "family": "amorphous insulators on silicon, germanium and other cubic channels", "design": {"channel": "Ge", "host": "Zr", "guest": "Y", "share": 0.3, "nitrogen": 0}, "what": "one periodic stack of amorphous Zr₀.₇Y₀.₃O₁.₈₅ and Ge(001), with two interfaces", "formula": "Y12Zr28Ge88O90", "method": "A stack is periodic, with two abrupt interfaces on Ge(001), and has no native oxide, interlayer, hydrogen or fixed charge. The insulator has just enough extra anions to take the electrons of the faces' cut bonds. The insulator was melted and quenched between the faces by the learned potential PET-MAD, with every mass set to 25 u, under restraints that keep the channel whole, its back bonds free of anions, the anions apart and the film unpolarised. Then r²SCAN relaxed it for up to about eight steps at one k-point, with the channel's inner planes held, and lined up the two sides by the potentials at their atoms. The insulator's edges are medians over 6 cells of the glass alone, which PET-MAD quenched and r²SCAN relaxed. They are from PBE0 with 1/ε∞ of exact exchange, in one snapshot of PET-MAD's zero-point and 300 K vibrations. The channel's edges are HSE06's at r²SCAN's lattice, with the valence edge raised as spin–orbit coupling raises r²SCAN's. The code is our DFT code, but for the channel's lattice and spin–orbit shift and the glass's ε∞, which are VASP's.", "check_against_measurements": {"summary": "This method failed its check, against internal photoemission from one group on 12 channels and photoemission from seven groups on silicon. Between channels, a change in the insulator's conduction edge over the channel's valence edge was 0.68 eV off (root mean square), where 0.5 was allowed and predicting no change gives 0.70. A change of insulator was 0.69 eV off for electrons, against 0.64, and 0.87 for holes, against 0.92. Without silica, both were about twice as far off as predicting no change. Against internal photoemission, the conduction edges of insulators other than silica lay 0.5 eV too low on silicon, on average, and 0.5 eV too high on germanium. Barriers for holes were 0.7 eV too high on average, and Al₂O₃'s and HfO₂'s on silicon 0.9 to 2.3 eV too high. Nine of the alloy channels weren't compared, SiGe among them. The channel's gap, which the barrier for electrons subtracts, is unchecked, as are the density, the permittivity and the bonds.", "properties": {}}, "caveats": ["The potential feels no long-range field, and it sets where the ions near the interface end up, and so the interface's dipole. Melting eight pairs again in r²SCAN moved their mean barriers by up to 0.7 eV, and the standard errors leave that out.", "A stack has a gap if r²SCAN gives it over 0.3 eV at its one k-point. The others are averaged in, and the mean is unsound if they are the majority.", "By our own rule, a cell is partly crystallised if its cations' strongest Bragg peak is over half a perfect crystal's. Glassy ones have 0.15 to 0.4 of it, and some lie between.", "The hybrid's gaps of these glasses can miss those of real films by about 2 eV either way. Silica's is 9.9 eV against a measured 8.9 (Afanas'ev and Stesmans, 2000)."], "this_stack": {"electron_barrier_ev": 2.233, "hole_barrier_ev": 2.927, "r2scan_gap_at_one_k_point_ev": 0.968}, "mean_of_all_stacks": {"electron_barrier_ev": 2.369, "hole_barrier_ev": 2.79, "percent_with_a_gap": 100.0}, "partly_crystallised": false, "strongest_bragg_peak_of_the_cations": 0.298, "mean_atom_of_the_channel_faces": {"bonds_to_insulator_anions": 2.062, "bonds_to_insulator_cations": 0.0, "bonds_along_the_face": 0.0, "share_with_under_four_bonds": 0.062}, "largest_force_left_ev_angstrom": 0.07, "quench_ps": 13.8, "structure_from_learned_potential": {"lattice_angstrom": [[11.361, 0.0, 0.0], [0.0, 11.361, 0.0], [0.0, 0.0, 31.471]], "sites_fractional": [["Ge", 0.0056, 0.9748, 0.4458], ["Ge", 0.2624, 0.2837, 0.453], ["Ge", 0.9843, 0.4902, 0.4503], ["Ge", 0.2759, 0.7638, 0.4431], ["Ge", 0.4921, 0.976, 0.4592], ["Ge", 0.7856, 0.2647, 0.4502], ["Ge", 0.4752, 0.4901, 0.4467], ["Ge", 0.7843, 0.7737, 0.4517], ["Ge", 0.1268, 0.3834, 0.4048], ["Ge", 0.3765, 0.1255, 0.414], ["Ge", 0.1332, 0.8692, 0.3991], ["Ge", 0.3764, 0.622, 0.3986], ["Ge", 0.6307, 0.3754, 0.4101], ["Ge", 0.8868, 0.1217, 0.4057], ["Ge", 0.6349, 0.8833, 0.4095], ["Ge", 0.8713, 0.624, 0.4054], ["Ge", 0.0057, 0.2517, 0.3613], ["Ge", 0.2573, 0.0074, 0.3617], ["Ge", 0.9993, 0.7446, 0.3598], ["Ge", 0.2474, 0.5006, 0.3581], ["Ge", 0.5021, 0.2476, 0.3652], ["Ge", 0.7533, 0.0041, 0.3617], ["Ge", 0.5093, 0.7554, 0.3618], ["Ge", 0.7465, 0.499, 0.3616], ["Ge", 0.125, 0.125, 0.3159], ["Ge", 0.375, 0.375, 0.3159], ["Ge", 0.125, 0.625, 0.3159], ["Ge", 0.375, 0.875, 0.3159], ["Ge", 0.625, 0.125, 0.3159], ["Ge", 0.875, 0.375, 0.3159], ["Ge", 0.625, 0.625, 0.3159], ["Ge", 0.875, 0.875, 0.3159], ["Ge", 0.0, 0.0, 0.2707], ["Ge", 0.25, 0.25, 0.2707], ["Ge", 0.0, 0.5, 0.2707], ["Ge", 0.25, 0.75, 0.2707], ["Ge", 0.5, 0.0, 0.2707], ["Ge", 0.75, 0.25, 0.2707], ["Ge", 0.5, 0.5, 0.2707], ["Ge", 0.75, 0.75, 0.2707], ["Ge", 0.125, 0.375, 0.2256], ["Ge", 0.375, 0.125, 0.2256], ["Ge", 0.125, 0.875, 0.2256], ["Ge", 0.375, 0.625, 0.2256], ["Ge", 0.625, 0.375, 0.2256], ["Ge", 0.875, 0.125, 0.2256], ["Ge", 0.625, 0.875, 0.2256], ["Ge", 0.875, 0.625, 0.2256], ["Ge", 0.0, 0.25, 0.1805], ["Ge", 0.25, 0.0, 0.1805], ["Ge", 0.0, 0.75, 0.1805], ["Ge", 0.25, 0.5, 0.1805], ["Ge", 0.5, 0.25, 0.1805], ["Ge", 0.75, 0.0, 0.1805], ["Ge", 0.5, 0.75, 0.1805], ["Ge", 0.75, 0.5, 0.1805], ["Ge", 0.125, 0.125, 0.1354], ["Ge", 0.375, 0.375, 0.1354], ["Ge", 0.125, 0.625, 0.1354], ["Ge", 0.375, 0.875, 0.1354], ["Ge", 0.625, 0.125, 0.1354], ["Ge", 0.875, 0.375, 0.1354], ["Ge", 0.625, 0.625, 0.1354], ["Ge", 0.875, 0.875, 0.1354], ["Ge", 0.9965, 0.0023, 0.0898], ["Ge", 0.2479, 0.2583, 0.0871], ["Ge", 0.9974, 0.5002, 0.0853], ["Ge", 0.2517, 0.7494, 0.0903], ["Ge", 0.5058, 0.9961, 0.0914], ["Ge", 0.7517, 0.2554, 0.0893], ["Ge", 0.5047, 0.4973, 0.0884], ["Ge", 0.7575, 0.7438, 0.0873], ["Ge", 0.1303, 0.3873, 0.0361], ["Ge", 0.3744, 0.1174, 0.0495], ["Ge", 0.1136, 0.8661, 0.0479], ["Ge", 0.3838, 0.6321, 0.0444], ["Ge", 0.6046, 0.3496, 0.0419], ["Ge", 0.8817, 0.1342, 0.0431], ["Ge", 0.6402, 0.8819, 0.0458], ["Ge", 0.8671, 0.6146, 0.0345], ["Ge", 0.0335, 0.2239, 0.9929], ["Ge", 0.248, 0.988, 0.0072], ["Ge", 0.0147, 0.7387, 0.9951], ["Ge", 0.2407, 0.5482, 0.9942], ["Ge", 0.48, 0.1714, 0.9856], ["Ge", 0.7365, 0.0295, 0.999], ["Ge", 0.4976, 0.7799, 0.0019], ["Ge", 0.7317, 0.4704, 0.9941], ["O", 0.3758, 0.8388, 0.5575], ["O", 0.8896, 0.2647, 0.7351], ["O", 0.3794, 0.3806, 0.4683], ["O", 0.2318, 0.9575, 0.9487], ["Y", 0.1944, 0.6926, 0.8034], ["O", 0.736, 0.1842, 0.4941], ["O", 0.2967, 0.054, 0.8716], ["O", 0.6497, 0.7565, 0.6955], ["O", 0.4289, 0.1661, 0.6522], ["O", 0.6827, 0.5478, 0.6534], ["O", 0.8073, 0.9829, 0.9524], ["Zr", 0.7216, 0.9036, 0.7284], ["Zr", 0.2375, 0.8354, 0.6061], ["O", 0.1318, 0.9126, 0.5635], ["Zr", 0.2706, 0.4218, 0.7745], ["O", 0.5066, 0.5972, 0.4852], ["Y", 0.8498, 0.8965, 0.6205], ["Zr", 0.411, 0.6739, 0.5313], ["O", 0.6118, 0.3264, 0.6549], ["Y", 0.6998, 0.3573, 0.8779], ["O", 0.1297, 0.7294, 0.7368], ["Zr", 0.4149, 0.1821, 0.8537], ["O", 0.8417, 0.2583, 0.6518], ["O", 0.0867, 0.463, 0.5893], ["Y", 0.7313, 0.172, 0.7009], ["O", 0.6562, 0.5524, 0.7383], ["O", 0.5719, 0.1709, 0.8217], ["O", 0.8284, 0.5324, 0.5794], ["O", 0.8516, 0.0601, 0.5826], ["O", 0.0789, 0.2612, 0.6615], ["O", 0.8467, 0.0282, 0.8467], ["O", 0.9177, 0.8522, 0.4693], ["O", 0.1775, 0.2562, 0.4989], ["O", 0.5509, 0.651, 0.5742], ["O", 0.6869, 0.4849, 0.8252], ["O", 0.3595, 0.2854, 0.8046], ["O", 0.908, 0.4904, 0.6571], ["Zr", 0.1999, 0.0492, 0.7726], ["Zr", 0.0317, 0.8506, 0.7052], ["O", 0.6302, 0.133, 0.9801], ["O", 0.1947, 0.5051, 0.8176], ["Zr", 0.7614, 0.3987, 0.6204], ["O", 0.1706, 0.5593, 0.6634], ["O", 0.3938, 0.7421, 0.8059], ["Y", 0.9206, 0.1453, 0.7937], ["O", 0.5275, 0.7922, 0.9468], ["O", 0.2694, 0.2705, 0.8971], ["O", 0.1327, 0.6847, 0.5843], ["O", 0.615, 0.861, 0.7794], ["Zr", 0.8827, 0.0797, 0.9073], ["Zr", 0.9825, 0.6093, 0.6103], ["O", 0.8626, 0.7909, 0.7298], ["O", 0.5314, 0.9898, 0.5126], ["O", 0.6017, 0.1074, 0.5903], ["O", 0.64, 0.3151, 0.7413], ["O", 0.3212, 0.5838, 0.7496], ["Zr", 0.7312, 0.6713, 0.5607], ["Zr", 0.417, 0.9904, 0.6807], ["Y", 0.0619, 0.7737, 0.524], ["Zr", 0.4149, 0.9214, 0.9266], ["Y", 0.5126, 0.7061, 0.7532], ["Zr", 0.2707, 0.6768, 0.6955], ["O", 0.4069, 0.3557, 0.7204], ["O", 0.3885, 0.8968, 0.9955], ["O", 0.0283, 0.5417, 0.5], ["Y", 0.1993, 0.0871, 0.5403], ["O", 0.3484, 0.3753, 0.6219], ["O", 0.2103, 0.8976, 0.8045], ["O", 0.1677, 0.1367, 0.9865], ["Y", 0.4812, 0.1938, 0.7577], ["O", 0.316, 0.9906, 0.6192], ["O", 0.9949, 0.812, 0.9471], ["O", 0.0825, 0.7405, 0.8566], ["O", 0.764, 0.0554, 0.7615], ["O", 0.385, 0.1485, 0.5617], ["Y", 0.2699, 0.2676, 0.6784], ["Zr", 0.1201, 0.8374, 0.9025], ["Zr", 0.976, 0.1526, 0.6231], ["O", 0.3986, 0.8219, 0.7076], ["O", 0.1521, 0.3694, 0.7301], ["Zr", 0.3791, 0.3832, 0.9226], ["O", 0.9077, 0.7441, 0.5687], ["Zr", 0.2507, 0.5234, 0.606], ["O", 0.5575, 0.0517, 0.7133], ["O", 0.9299, 0.7274, 0.6569], ["O", 0.5129, 0.9596, 0.8704], ["O", 0.3085, 0.5298, 0.9441], ["Zr", 0.3736, 0.8986, 0.8312], ["O", 0.1365, 0.6531, 0.9752], ["O", 0.0025, 0.9921, 0.6488], ["O", 0.9002, 0.3614, 0.4715], ["O", 0.6407, 0.3302, 0.5749], ["O", 0.1002, 0.9988, 0.4879], ["O", 0.3865, 0.0519, 0.7954], ["O", 0.8692, 0.2959, 0.5726], ["O", 0.0828, 0.1909, 0.5748], ["Zr", 0.9895, 0.373, 0.7021], ["O", 0.7684, 0.9914, 0.675], ["Zr", 0.7626, 0.4135, 0.7782], ["O", 0.2344, 0.7142, 0.4939], ["Zr", 0.4842, 0.2582, 0.6038], ["O", 0.0113, 0.2017, 0.9356], ["O", 0.177, 0.8211, 0.6663], ["Zr", 0.5559, 0.4467, 0.6992], ["O", 0.2982, 0.1001, 0.7172], ["O", 0.767, 0.198, 0.9025], ["O", 0.73, 0.4577, 0.9403], ["O", 0.3252, 0.5396, 0.5492], ["O", 0.3461, 0.6868, 0.6258], ["Y", 0.0284, 0.3558, 0.5373], ["Zr", 0.1845, 0.1169, 0.918], ["O", 0.0515, 0.9899, 0.7411], ["Zr", 0.8034, 0.6267, 0.6993], ["O", 0.5126, 0.8952, 0.633], ["Zr", 0.4679, 0.9904, 0.5757], ["O", 0.4188, 0.1057, 0.9387], ["O", 0.7329, 0.721, 0.5003], ["O", 0.8859, 0.508, 0.7386], ["O", 0.7021, 0.7771, 0.6091], ["O", 0.4492, 0.3213, 0.9738], ["O", 0.1093, 0.1667, 0.8004], ["O", 0.465, 0.5989, 0.6858], ["O", 0.8265, 0.2973, 0.8198], ["O", 0.062, 0.0083, 0.8917], ["Y", 0.6655, 0.0051, 0.8266], ["O", 0.5017, 0.3345, 0.8815], ["Zr", 0.5428, 0.7189, 0.6406], ["Zr", 0.7389, 0.1791, 0.5572], ["O", 0.308, 0.8241, 0.8881], ["O", 0.3967, 0.8509, 0.4617]]}, "structure_after_r2scan": {"lattice_angstrom": [[11.361, 0.0, 0.0], [0.0, 11.361, 0.0], [0.0, 0.0, 31.471]], "sites_fractional": [["Ge", 0.9905, 0.981, 0.4452], ["Ge", 0.2542, 0.2856, 0.4574], ["Ge", 0.9719, 0.486, 0.4499], ["Ge", 0.2657, 0.7628, 0.4428], ["Ge", 0.4807, 0.9686, 0.4609], ["Ge", 0.7723, 0.2622, 0.4482], ["Ge", 0.4703, 0.4865, 0.4477], ["Ge", 0.7761, 0.7758, 0.4512], ["Ge", 0.122, 0.3812, 0.4068], ["Ge", 0.3671, 0.1239, 0.4173], ["Ge", 0.1253, 0.8748, 0.4009], ["Ge", 0.3713, 0.6204, 0.3999], ["Ge", 0.6239, 0.3765, 0.4092], ["Ge", 0.8744, 0.1212, 0.4039], ["Ge", 0.627, 0.8845, 0.41], ["Ge", 0.8654, 0.6252, 0.4055], ["Ge", 0.0026, 0.2496, 0.3612], ["Ge", 0.2551, 0.0063, 0.3619], ["Ge", 0.9984, 0.7443, 0.3601], ["Ge", 0.2441, 0.4977, 0.3583], ["Ge", 0.4967, 0.2443, 0.3654], ["Ge", 0.7469, 0.0004, 0.3601], ["Ge", 0.5055, 0.7524, 0.3618], ["Ge", 0.7439, 0.4976, 0.3607], ["Ge", 0.125, 0.125, 0.3159], ["Ge", 0.375, 0.375, 0.3159], ["Ge", 0.125, 0.625, 0.3159], ["Ge", 0.375, 0.875, 0.3159], ["Ge", 0.625, 0.125, 0.3159], ["Ge", 0.875, 0.375, 0.3159], ["Ge", 0.625, 0.625, 0.3159], ["Ge", 0.875, 0.875, 0.3159], ["Ge", 0.0, 0.0, 0.2707], ["Ge", 0.25, 0.25, 0.2707], ["Ge", 0.0, 0.5, 0.2707], ["Ge", 0.25, 0.75, 0.2707], ["Ge", 0.5, 0.0, 0.2707], ["Ge", 0.75, 0.25, 0.2707], ["Ge", 0.5, 0.5, 0.2707], ["Ge", 0.75, 0.75, 0.2707], ["Ge", 0.125, 0.375, 0.2256], ["Ge", 0.375, 0.125, 0.2256], ["Ge", 0.125, 0.875, 0.2256], ["Ge", 0.375, 0.625, 0.2256], ["Ge", 0.625, 0.375, 0.2256], ["Ge", 0.875, 0.125, 0.2256], ["Ge", 0.625, 0.875, 0.2256], ["Ge", 0.875, 0.625, 0.2256], ["Ge", 0.0, 0.25, 0.1805], ["Ge", 0.25, 0.0, 0.1805], ["Ge", 0.0, 0.75, 0.1805], ["Ge", 0.25, 0.5, 0.1805], ["Ge", 0.5, 0.25, 0.1805], ["Ge", 0.75, 0.0, 0.1805], ["Ge", 0.5, 0.75, 0.1805], ["Ge", 0.75, 0.5, 0.1805], ["Ge", 0.125, 0.125, 0.1354], ["Ge", 0.375, 0.375, 0.1354], ["Ge", 0.125, 0.625, 0.1354], ["Ge", 0.375, 0.875, 0.1354], ["Ge", 0.625, 0.125, 0.1354], ["Ge", 0.875, 0.375, 0.1354], ["Ge", 0.625, 0.625, 0.1354], ["Ge", 0.875, 0.875, 0.1354], ["Ge", 0.9974, 0.0005, 0.0916], ["Ge", 0.2485, 0.2544, 0.0885], ["Ge", 0.9949, 0.5002, 0.0866], ["Ge", 0.2498, 0.7504, 0.0915], ["Ge", 0.5041, 0.9951, 0.0919], ["Ge", 0.7507, 0.256, 0.0896], ["Ge", 0.5059, 0.4975, 0.0903], ["Ge", 0.7544, 0.744, 0.0882], ["Ge", 0.1255, 0.3796, 0.0398], ["Ge", 0.3685, 0.1107, 0.0499], ["Ge", 0.1088, 0.8631, 0.049], ["Ge", 0.3796, 0.6267, 0.048], ["Ge", 0.5898, 0.3389, 0.0452], ["Ge", 0.8778, 0.1268, 0.046], ["Ge", 0.6311, 0.8749, 0.0456], ["Ge", 0.8592, 0.6112, 0.0361], ["Ge", 0.0254, 0.2197, 0.9979], ["Ge", 0.2398, 0.9827, 0.0085], ["Ge", 0.0104, 0.7308, 0.9987], ["Ge", 0.2361, 0.5365, 0.0015], ["Ge", 0.4821, 0.1559, 0.9877], ["Ge", 0.7337, 0.0237, 0.0027], ["Ge", 0.4827, 0.7726, 0.0038], ["Ge", 0.7094, 0.4667, 0.9971], ["O", 0.3547, 0.8287, 0.5576], ["O", 0.8445, 0.2575, 0.7356], ["O", 0.3758, 0.3785, 0.4708], ["O", 0.2201, 0.96, 0.9504], ["Y", 0.1518, 0.6894, 0.8002], ["O", 0.7152, 0.1843, 0.4918], ["O", 0.2808, 0.0526, 0.8762], ["O", 0.6111, 0.7461, 0.6937], ["O", 0.3895, 0.1592, 0.6513], ["O", 0.6434, 0.5374, 0.6529], ["O", 0.7911, 0.9842, 0.9529], ["Zr", 0.6819, 0.8946, 0.7255], ["Zr", 0.2045, 0.8267, 0.601], ["O", 0.1088, 0.8964, 0.5538], ["Zr", 0.2273, 0.4194, 0.7704], ["O", 0.5021, 0.5871, 0.4888], ["Y", 0.8133, 0.8879, 0.6167], ["Zr", 0.3859, 0.6674, 0.5276], ["O", 0.5766, 0.3158, 0.6543], ["Y", 0.678, 0.3658, 0.8784], ["O", 0.0924, 0.7301, 0.7336], ["Zr", 0.3788, 0.1879, 0.851], ["O", 0.8079, 0.2541, 0.653], ["O", 0.0526, 0.4522, 0.5882], ["Y", 0.6899, 0.1637, 0.6992], ["O", 0.6113, 0.543, 0.7378], ["O", 0.5294, 0.1523, 0.8198], ["O", 0.7914, 0.5233, 0.5791], ["O", 0.8132, 0.0511, 0.5804], ["O", 0.0391, 0.246, 0.6611], ["O", 0.8047, 0.0352, 0.8494], ["O", 0.9098, 0.8537, 0.4708], ["O", 0.1713, 0.2687, 0.5047], ["O", 0.5187, 0.6403, 0.574], ["O", 0.655, 0.485, 0.8245], ["O", 0.3213, 0.2888, 0.8031], ["O", 0.8705, 0.4825, 0.656], ["Zr", 0.1554, 0.0389, 0.7714], ["Zr", 0.9918, 0.8448, 0.7004], ["O", 0.637, 0.1439, 0.9915], ["O", 0.1458, 0.5012, 0.8127], ["Zr", 0.7247, 0.3895, 0.6191], ["O", 0.1318, 0.555, 0.6604], ["O", 0.3485, 0.7409, 0.8036], ["Y", 0.8769, 0.1414, 0.7933], ["O", 0.5055, 0.7746, 0.9484], ["O", 0.2539, 0.265, 0.9032], ["O", 0.1001, 0.673, 0.5832], ["O", 0.5761, 0.8508, 0.7767], ["Zr", 0.8584, 0.0874, 0.9083], ["Zr", 0.948, 0.599, 0.6099], ["O", 0.8226, 0.7826, 0.7282], ["O", 0.5218, 0.9864, 0.5147], ["O", 0.571, 0.1019, 0.5923], ["O", 0.5956, 0.3055, 0.7407], ["O", 0.279, 0.5815, 0.7471], ["Zr", 0.6981, 0.6618, 0.5575], ["Zr", 0.3762, 0.9831, 0.6784], ["Y", 0.0316, 0.7415, 0.5209], ["Zr", 0.3983, 0.9063, 0.9266], ["Y", 0.4693, 0.6996, 0.751], ["Zr", 0.2323, 0.674, 0.6918], ["O", 0.3646, 0.3496, 0.7185], ["O", 0.3709, 0.8839, 0.997], ["O", 0.0045, 0.5399, 0.5012], ["Y", 0.1725, 0.0831, 0.5394], ["O", 0.3135, 0.3691, 0.6208], ["O", 0.1641, 0.8966, 0.8098], ["O", 0.1603, 0.1357, 0.99], ["Y", 0.4358, 0.1837, 0.7549], ["O", 0.281, 0.9816, 0.6165], ["O", 0.9955, 0.7987, 0.9494], ["O", 0.0448, 0.7304, 0.8565], ["O", 0.7261, 0.0433, 0.761], ["O", 0.3589, 0.1397, 0.561], ["Y", 0.2298, 0.2605, 0.676], ["Zr", 0.0929, 0.8363, 0.898], ["Zr", 0.9368, 0.146, 0.6203], ["O", 0.3554, 0.8188, 0.7071], ["O", 0.1076, 0.3627, 0.7276], ["Zr", 0.37, 0.3764, 0.9258], ["O", 0.877, 0.7311, 0.5688], ["Zr", 0.2164, 0.5169, 0.6034], ["O", 0.5175, 0.0424, 0.7121], ["O", 0.8914, 0.7181, 0.656], ["O", 0.4857, 0.9254, 0.8681], ["O", 0.3051, 0.5197, 0.9517], ["Zr", 0.3356, 0.8951, 0.8313], ["O", 0.1259, 0.6337, 0.9843], ["O", 0.9645, 0.9835, 0.6456], ["O", 0.8866, 0.3576, 0.4713], ["O", 0.6067, 0.3217, 0.5737], ["O", 0.0697, 0.0519, 0.4837], ["O", 0.3377, 0.0494, 0.7958], ["O", 0.836, 0.2828, 0.5732], ["O", 0.0519, 0.1818, 0.5747], ["Zr", 0.9443, 0.3596, 0.6995], ["O", 0.7334, 0.9841, 0.6733], ["Zr", 0.7193, 0.4074, 0.7765], ["O", 0.2153, 0.7062, 0.4921], ["Zr", 0.45, 0.2509, 0.6029], ["O", 0.9961, 0.1998, 0.9417], ["O", 0.1376, 0.8156, 0.6613], ["Zr", 0.5153, 0.4391, 0.6974], ["O", 0.2606, 0.0948, 0.7169], ["O", 0.7642, 0.2229, 0.909], ["O", 0.6917, 0.4648, 0.9436], ["O", 0.2957, 0.5382, 0.548], ["O", 0.3104, 0.6816, 0.6249], ["Y", 0.0017, 0.3437, 0.536], ["Zr", 0.1608, 0.1139, 0.9214], ["O", 0.0115, 0.9798, 0.7389], ["Zr", 0.7635, 0.6198, 0.6977], ["O", 0.479, 0.8877, 0.633], ["Zr", 0.4421, 0.9825, 0.5751], ["O", 0.4438, 0.0751, 0.942], ["O", 0.7186, 0.7241, 0.4993], ["O", 0.8414, 0.4991, 0.7368], ["O", 0.6681, 0.7671, 0.6068], ["O", 0.4406, 0.3016, 0.9738], ["O", 0.0675, 0.1563, 0.8], ["O", 0.4259, 0.5932, 0.6841], ["O", 0.7832, 0.2927, 0.8195], ["O", 0.0353, 0.0118, 0.894], ["Y", 0.6298, 0.9896, 0.8247], ["O", 0.4811, 0.3276, 0.8803], ["Zr", 0.5072, 0.7091, 0.6376], ["Zr", 0.7031, 0.1708, 0.5542], ["O", 0.2742, 0.8185, 0.8886], ["O", 0.3889, 0.8394, 0.4665]]}, "definitions": "The barrier for holes is the channel's valence edge less the insulator's, and that for electrons is the insulator's conduction edge less the channel's. By our own rule, the glass's valence edge passes over one filled level for every 20 anions, which in oxides usually puts it 0.2 to 0.7 eV under the highest, and with nitrogen can put it further. Its conduction edge passes over up to as many empty levels that are spread over fewer than ten atoms.", "run_times": ["r²SCAN and HSE06 on the channel's crystal in our DFT code (8 atoms): 44 s on 16 vCPUs (Intel Xeon).", "melt, quench and vibrations of the glass with PET-MAD, 6 runs (97 atoms): 1,928 to 1,986 s each on 4 vCPUs (AMD EPYC).", "r²SCAN relaxation of the glass in our DFT code, 6 runs (97 atoms): 87 to 364 s each on 16 vCPUs (AMD EPYC, Intel Xeon).", "levels of the glass in our DFT code, once with HSE06 and twice with dielectric-dependent PBE0, 6 runs (97 atoms): 186 to 723 s each on 16 vCPUs (AMD EPYC, Intel Xeon).", "melt and quench of the insulator on the channel with PET-MAD, 10 runs (218 atoms): 545 to 1,784 s each on 16 vCPUs (AMD EPYC, Intel Xeon).", "r²SCAN relaxation of the stack in our DFT code, 10 runs (218 atoms): 170 to 434 s each on 16 vCPUs (AMD EPYC, Intel Xeon)."]}